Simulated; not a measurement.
{"series": "Permittivity and gap: perovskite SrHfO₃ with 1 Sc for Hf in 8 formula units, made neutral, in the lowest arrangement found, stress-free", "what_changes": "what makes it neutral", "about": "These values are gathered from the members' own records, and the series may have further members that aren't given here. A pair of members is compared in the methods that have both. The methods disagree on it if two put it in opposite orders, each by more than any stated margin, and it's otherwise too close to tell if one is within that margin. Signs are counted likewise. A percentage is null where the mean size is within the margin. Agreement between methods doesn't show that they're right.", "quantities": [{"quantity": "1000 over the mean static permittivity", "methods_and_checks": ["DFT in VASP at 0 K, in small ordered cells, from structures that the learned potential PET-MAD proposed. Each functional has its own relaxations. A ferroelectric cell's permittivity is that of one frozen domain. So a dopant or strain that makes it more polar can lower it here, and yet raise it at room temperature, by bringing the Curie point nearer. No such permittivity has a check against measurements. Of the checks against measurements that bear on such cells, r²SCAN+rVV10 passed 2 and missed 1, as the members' records say. It missed the check of changes with doping and alloying. A doped cell is one arrangement in one shape of cell, either of which can decide the sign of a change."], "members": [{"member": "1 F for O", "note": "By formal charges, its ions' shifts give a polarisation in µC/cm² of 1.5 in r²SCAN+rVV10, 1.5 in PBEsol and 1.6 in the LDA.", "r²SCAN+rVV10": 39.1, "PBEsol": 36.1, "LDA": 38.9}, {"member": "1 Nb for Hf", "note": "As the cell repeats, its added Nb and Sc atoms form endless rows of sites under 4 Å apart.", "r²SCAN+rVV10": 30.5, "PBEsol": 27.9, "LDA": 31.2}, {"member": "1 Ta for Hf", "note": "As the cell repeats, its added Ta and Sc atoms form endless rows of sites under 4 Å apart.", "r²SCAN+rVV10": 33.4, "PBEsol": 30.6, "LDA": 33.4}, {"member": "1 interstitial H", "note": "By formal charges, its ions' shifts give a polarisation in µC/cm² of 1.8 in r²SCAN+rVV10, 2.2 in PBEsol and 2.5 in the LDA.", "r²SCAN+rVV10": 38.2, "PBEsol": 35.2, "LDA": 37.8}], "agreement": {"margin": 0.5, "all methods": {"on_each_member's_sign": {"agree": 4, "disagree": 0}, "on_each_pair's_order": {"agree": 6, "disagree": 0}}, "PBEsol against r²SCAN+rVV10": {"on_each_member's_sign": {"agree": 4, "disagree": 0}, "on_each_pair's_order": {"agree": 6, "disagree": 0}, "mean_difference": -2.85, "mean_absolute_difference_as_percent_of_the_mean_size": 8.1, "mean_absolute_difference_in_changes_between_members_as_percent_of_their_mean_size": 4.6}, "LDA against r²SCAN+rVV10": {"on_each_member's_sign": {"agree": 4, "disagree": 0}, "on_each_pair's_order": {"agree": 6, "disagree": 0}, "mean_difference": 0.025, "mean_absolute_difference_as_percent_of_the_mean_size": 0.9, "mean_absolute_difference_in_changes_between_members_as_percent_of_their_mean_size": 11.4}}}, {"quantity": "the permittivity between fields of ±1 MV/cm along the most polarisable axis", "methods_and_checks": ["DFT in VASP at 0 K, in small ordered cells, from structures that the learned potential PET-MAD proposed. Each functional has its own relaxations. For such cells it has no check against measurements. A doped cell is one arrangement in one shape of cell, either of which can decide the sign of a change."], "members": [{"member": "1 F for O", "r²SCAN+rVV10": 26.3, "PBEsol": 29.2, "LDA": 27.0}, {"member": "1 Nb for Hf", "note": "As the cell repeats, its added Nb and Sc atoms form endless rows of sites under 4 Å apart.", "r²SCAN+rVV10": 34.3, "PBEsol": 37.1, "LDA": 32.8}, {"member": "1 Ta for Hf", "note": "As the cell repeats, its added Ta and Sc atoms form endless rows of sites under 4 Å apart.", "r²SCAN+rVV10": 30.8, "PBEsol": 33.3, "LDA": 30.3}, {"member": "1 interstitial H", "r²SCAN+rVV10": 28.1, "PBEsol": 31.2, "LDA": 28.9}], "agreement": {"margin": 1.0, "all methods": {"on_each_member's_sign": {"agree": 4, "disagree": 0}, "on_each_pair's_order": {"agree": 6, "disagree": 0}}, "PBEsol against r²SCAN+rVV10": {"on_each_member's_sign": {"agree": 4, "disagree": 0}, "on_each_pair's_order": {"agree": 6, "disagree": 0}, "mean_difference": 2.82, "mean_absolute_difference_as_percent_of_the_mean_size": 9.5, "mean_absolute_difference_in_changes_between_members_as_percent_of_their_mean_size": 7.1}, "LDA against r²SCAN+rVV10": {"on_each_member's_sign": {"agree": 4, "disagree": 0}, "on_each_pair's_order": {"agree": 6, "disagree": 0}, "mean_difference": -0.125, "mean_absolute_difference_as_percent_of_the_mean_size": 2.9, "mean_absolute_difference_in_changes_between_members_as_percent_of_their_mean_size": 30.3}}}, {"quantity": "the gap, in eV", "methods_and_checks": ["DFT in VASP at 0 K, in small ordered cells, from structures that the learned potential PET-MAD proposed. Each functional has its own relaxations, but for the hybrids and any G₀W₀, which are on the r²SCAN+rVV10 structures. Of the checks against measurements that bear on such cells, HSE06 passed 1 and missed none, as the members' records say. A doped cell is one arrangement in one shape of cell, either of which can decide the sign of a change."], "members": [{"member": "1 F for O", "r²SCAN+rVV10": 4.7, "PBEsol": 4.13, "LDA": 4.09, "HSE06": 5.81, "dielectric-dependent hybrid": 6.38}, {"member": "1 Nb for Hf", "note": "As the cell repeats, its added Nb and Sc atoms form endless rows of sites under 4 Å apart.", "r²SCAN+rVV10": 3.51, "PBEsol": 3.07, "LDA": 3.05, "HSE06": 4.6, "dielectric-dependent hybrid": 5.07}, {"member": "1 Ta for Hf", "note": "As the cell repeats, its added Ta and Sc atoms form endless rows of sites under 4 Å apart.", "r²SCAN+rVV10": 4.01, "PBEsol": 3.49, "LDA": 3.44, "HSE06": 5.1, "dielectric-dependent hybrid": 5.59}, {"member": "1 interstitial H", "r²SCAN+rVV10": 4.7, "PBEsol": 4.13, "LDA": 4.09, "HSE06": 5.82, "dielectric-dependent hybrid": 6.35}], "agreement": {"margin": 0.02, "all methods": {"on_each_member's_sign": {"agree": 4, "disagree": 0}, "on_each_pair's_order": {"agree": 5, "disagree": 0, "too_close_to_tell": 1}}, "PBEsol against r²SCAN+rVV10": {"on_each_member's_sign": {"agree": 4, "disagree": 0}, "on_each_pair's_order": {"agree": 5, "disagree": 0, "too_close_to_tell": 1}, "mean_difference": -0.525, "mean_absolute_difference_as_percent_of_the_mean_size": 12.4, "mean_absolute_difference_in_changes_between_members_as_percent_of_their_mean_size": 10.3}, "LDA against r²SCAN+rVV10": {"on_each_member's_sign": {"agree": 4, "disagree": 0}, "on_each_pair's_order": {"agree": 5, "disagree": 0, "too_close_to_tell": 1}, "mean_difference": -0.563, "mean_absolute_difference_as_percent_of_the_mean_size": 13.3, "mean_absolute_difference_in_changes_between_members_as_percent_of_their_mean_size": 11.5}, "HSE06 against r²SCAN+rVV10": {"on_each_member's_sign": {"agree": 4, "disagree": 0}, "on_each_pair's_order": {"agree": 5, "disagree": 0, "too_close_to_tell": 1}, "mean_difference": 1.1, "mean_absolute_difference_as_percent_of_the_mean_size": 26.1, "mean_absolute_difference_in_changes_between_members_as_percent_of_their_mean_size": 2.6}, "dielectric-dependent hybrid against r²SCAN+rVV10": {"on_each_member's_sign": {"agree": 4, "disagree": 0}, "on_each_pair's_order": {"agree": 5, "disagree": 0, "too_close_to_tell": 1}, "mean_difference": 1.62, "mean_absolute_difference_as_percent_of_the_mean_size": 38.2, "mean_absolute_difference_in_changes_between_members_as_percent_of_their_mean_size": 10.1}}}]}